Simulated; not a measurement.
{"formula": "ZnGeO3", "space_group": "R3c", "property": "point defect", "of": {"defect": "Cr on Zn's site"}, "method": {"name": "HSE06 supercell at one k-point, with the atoms held where r²SCAN left them after a search in PBEsol, and corrected for its size", "program": "VASP 6.6.1, with our DFT code for the band gap and the permittivities, and pydefect 0.10.1 for the correction", "known_error": "Twelve levels of V to Ni in five semiconductors, none an oxide or halide, lay 0.2 eV too near the valence band on average and up to 0.75."}, "notes": ["Charges from +4 to 0 were calculated, in a supercell of 80 atoms whose images lie 10.0 Å apart. There, at one mean-value k-point, away from Γ, VASP relaxed 30 defect structures with PBEsol, and then, with r²SCAN, the best at each charge that the defect held. A relaxation stops, often at its first step in the second functional, once it is predicted to gain under 4 meV more in the first or 8 meV in the second, and that gain is counted. One that runs out of steps may have up to 50 meV left. The size correction (after Kumagai and Oba) uses a static permittivity of 14 to 26 by axis.", "VASP then ran HSE06 on five of the defect's structures and on the perfect cell, with the atoms held. Those are the states that were stable in r²SCAN or might become so, with any other spin that lay lowest in PBEsol but that neither of the two could hold, and the hybrid hasn't tested any other charge. The valence-band top is the perfect cell's highest level, moved by r²SCAN's step from its k-point to the true top, and the gap of 3.7 eV is HSE06's by our DFT code.", "Only the nearest neighbours are listed, so longer bonds may be left out.", "The remaining notes are on the crystal's structure and ground state.", "The gap of an oxide of Zn, Cd, In or tetravalent Sn in r²SCAN is often half the real one."], "caution": "Some of these results are doubtful; see the notes after them.", "structure": {"cell": {"a": 5.016, "c": 13.051}, "sites": [["Zn", "6a", 0, 0, 0], ["Ge", "6a", 0, 0, 0.2238], ["O", "18b", 0.0542, 0.345, 0.2967]], "relaxed_in": "r²SCAN", "starting_structure": "a calculated one from the Open Quantum Materials Database"}, "values": {"host_band_gap_eV": 3.68, "stable_charges": [2, 1, 0], "further_charges_may_be_stable": true, "transition_levels": [{"charges": "+2/+1", "above_valence_band_eV": 0.57, "below_conduction_band_eV": 3.11}, {"charges": "+1/0", "above_valence_band_eV": null, "below_conduction_band_eV": null}]}, "ground_state": {"method": "r²SCAN", "program": "our DFT code", "energy_above_hull_meV_per_atom": 81, "magnetic_order": "none"}, "notes_on_the_results": {"notes": ["As the Fermi level rises through the gap, the defect's charge goes from +2 to +1, then 0. (+2/+1) lies 0.57 eV above the valence-band top and 3.11 eV below the conduction-band bottom. (+1/0) isn't settled: at a charge of 0, a further electron may well be held like the one before it, but this method can't show by how much. It isn't known whether the defect can turn negative.", "Counting from the valence-band top, the study from r²SCAN's energies, in the same gap, has (+4/+3) at 0.20 eV; (+3/+2) at 0.47 eV; (+2/+1) at 1.07 eV; (+1/0) not settled.", "At a charge of +2, with two unpaired electrons and 90% of the atoms' spin on one Cr, it has 6 O at 1.83 to 2.01 Å, where Zn had 6 O at 1.97 to 2.28 Å, and lies 0.3 Å off the site. At a charge of +1, with three unpaired electrons and 96% of the atoms' spin on one Cr, it has 6 O at 1.99 Å, where Zn had 6 O at 1.97 to 2.28 Å, and lies 0.3 Å off the site.", "In HSE06 some of the charge is in a band at a charge of 0, so that state is left out.", "At a charge of +3, HSE06 leaves a force of 1.2 eV/Å, net of any in the perfect cell, on an atom of a localised state that misses being stable by 0.21 eV, so that state might gain up to some tenths of an eV by relaxing.", "At a charge of +2 and 0 at least one starting structure didn't settle, or rearranged the whole cell, and is left out. Where Cr has a partly filled d or f shell, its levels are less sure, since its structures and spins come from semilocal functionals, and a hybrid too can misplace such a shell.", "These further numbers aren't settled. A state at a charge of 0 isn't counted, since some of the charge is in a band. If it is counted, then by HSE06's own states, at +4, +3, +2, +1 and 0, (+1/0) lies 0.64 eV inside the conduction band. The energy of so spread an electron depends on the cell. At its one k-point, the perfect crystal's lowest empty level lies 0.94 eV above the conduction-band bottom, and the electron gains up to 0.17 eV by exchange with itself.", "HSE06 often makes so wide a gap too narrow, by a few tenths of an eV or, in the widest, by over 2 eV, so levels may lie further from one edge or both than is given, and one just inside the true gap may be missed.", "The remaining notes are on the crystal's structure and ground state.", "Another structure of this formula, one from the Materials Project in space group R-3, lies 65 meV per atom below the crystal."]}, "run_times": {"this_property": ["Our DFT code, r²SCAN single point (10 atoms, 98 k-points): 5 s on 4 vCPUs (Intel Xeon 6975P-C).", "Our DFT code, HSE06 single point (10 atoms, 98 k-points): 15 s on 16 vCPUs (AMD EPYC).", "Our DFT code, r²SCAN single point with band energies (10 atoms, 6×6×6 k-mesh, bands at 4 k-points): 7 s on 4 vCPUs (AMD EPYC).", "Our DFT code, r²SCAN DFPT Γ-point phonons, permittivity and Born charges with their ground state (10 atoms, 162 k-points, further k-points of its own for the field's response): 2.2 min on 4 vCPUs (AMD EPYC 7R43).", "pydefect, finite-size charge corrections, 28 runs: 2 to 3 s each on 4 vCPUs, summing to 63 s.", "Its runs, timed or not, include those on the perfect crystal, and the semilocal search for the defect's structures."]}}